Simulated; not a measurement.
{"formula": "Sr2BiGaS5", "space_group": "Cmc2_1", "property": "Raman spectrum", "method": {"name": "harmonic modes at Γ, from force constants by displacements in r²SCAN+rVV10, and Born charges and Raman tensors by perturbation theory in r²SCAN, with Placzek's formula for a powder's areas at 532 nm and 300 K, off resonance", "program": "The DFT code, with our own scripts for the modes, their symmetries and their areas", "known_error": "In our tests on 40 insulators, half of 110 measured Raman lines were met within 1.4%, and nine in ten within 7%; the line of largest area was the one that is measured strongest in 8 of 10 crystals (whose spectra we took from memory), and no efficiency was set against a measured one."}, "notes": ["Strongest means of largest area. Widths aren't calculated, and a narrow line may stand taller.", "Only a few kinds of bond are examined in naming a mode's motion, so it may also stretch others.", "Polar modes are given at their transverse frequencies, with only the Raman area that is scattered within about 15 cm⁻¹ of those. Their longitudinal and oblique waves scatter at other frequencies, and are left out of the lines, the total and the shares.", "The vibrations are calculated without spin–orbit coupling, which can shift them with such heavy atoms.", "Stability away from Γ wasn't calculated."], "caution": "Some of these results are doubtful; see the notes after them.", "values": {"lines_allowed_by_symmetry": 51, "strongest_line_cm-1": 300, "strongest_line_percent_of_area": 13, "strongest_line_efficiency_1e-9_per_cm_per_sr": 600, "total_efficiency_1e-9_per_cm_per_sr": 4700, "lines": [{"frequency_cm-1": 32, "symmetry": "A1", "area_percent_of_strongest": null, "kinetic_energy_and_motion": "Bi 40%, S 38%"}, {"frequency_cm-1": 46, "symmetry": "A2", "area_percent_of_strongest": null, "kinetic_energy_and_motion": "Bi 91%"}, {"frequency_cm-1": 53, "symmetry": "B2", "area_percent_of_strongest": "<1", "kinetic_energy_and_motion": "Bi 60%, Sr 27%"}, {"frequency_cm-1": 58, "symmetry": "A1", "area_percent_of_strongest": 13, "kinetic_energy_and_motion": "Sr 65%, S 20%"}, {"frequency_cm-1": 62, "symmetry": "B1", "area_percent_of_strongest": 3, "kinetic_energy_and_motion": "Bi 62%, Sr 23%"}, {"frequency_cm-1": 72, "symmetry": "B2", "area_percent_of_strongest": 6, "kinetic_energy_and_motion": "S 38%, Sr 35%"}, {"frequency_cm-1": 76, "symmetry": "A2", "area_percent_of_strongest": 7, "kinetic_energy_and_motion": "Sr 48%, Ga 28%, S 21%"}, {"frequency_cm-1": 78, "symmetry": "A1", "area_percent_of_strongest": 7, "kinetic_energy_and_motion": "Bi 33%, Sr 26%, S 20%"}, {"frequency_cm-1": 83, "symmetry": "A2", "area_percent_of_strongest": 10, "kinetic_energy_and_motion": "Sr 86%"}, {"frequency_cm-1": 84, "symmetry": "B2", "area_percent_of_strongest": 2, "kinetic_energy_and_motion": "Sr 64%, Bi 16%"}, {"frequency_cm-1": 89, "symmetry": "A1", "area_percent_of_strongest": 6, "kinetic_energy_and_motion": "Sr 42%, S 34%"}, {"frequency_cm-1": 92, "symmetry": "B1", "area_percent_of_strongest": 8, "kinetic_energy_and_motion": "Ga 50%, Sr 28%, S 21%"}, {"frequency_cm-1": 93, "symmetry": "A1", "area_percent_of_strongest": 9, "kinetic_energy_and_motion": "Sr 35%, Bi 28%, S 21%"}, {"frequency_cm-1": 97, "symmetry": "A2", "area_percent_of_strongest": 2, "kinetic_energy_and_motion": "Ga 40%, Sr 35%, S 21%"}, {"frequency_cm-1": 99, "symmetry": "B2", "area_percent_of_strongest": 5, "kinetic_energy_and_motion": "Ga 34%, Sr 34%, S 25%"}, {"frequency_cm-1": 105, "symmetry": "B1", "area_percent_of_strongest": 1, "kinetic_energy_and_motion": "Sr 97%"}, {"frequency_cm-1": 105, "symmetry": "B2", "area_percent_of_strongest": 1, "kinetic_energy_and_motion": "Bi 34%, Sr 31%, S 23%"}, {"frequency_cm-1": 110, "symmetry": "B2", "area_percent_of_strongest": 1, "kinetic_energy_and_motion": "Sr 57%, Ga 27%"}, {"frequency_cm-1": 117, "symmetry": "A1", "area_percent_of_strongest": 4, "kinetic_energy_and_motion": "Sr 75%"}, {"frequency_cm-1": 125, "symmetry": "B1", "area_percent_of_strongest": 11, "kinetic_energy_and_motion": "S 92%"}, {"frequency_cm-1": 140, "symmetry": "A1", "area_percent_of_strongest": 8, "kinetic_energy_and_motion": "Sr 75%"}, {"frequency_cm-1": 142, "symmetry": "B2", "area_percent_of_strongest": 3, "kinetic_energy_and_motion": "Sr 77%, S 15%"}, {"frequency_cm-1": 144, "symmetry": "A2", "area_percent_of_strongest": 61, "kinetic_energy_and_motion": "S 89%"}, {"frequency_cm-1": 160, "symmetry": "A1", "area_percent_of_strongest": 32, "kinetic_energy_and_motion": "S 63%, Ga 16%"}, {"frequency_cm-1": 165, "symmetry": "B2", "area_percent_of_strongest": 4, "kinetic_energy_and_motion": "S 59%, Ga 18%, Sr 18%"}, {"frequency_cm-1": 177, "symmetry": "B2", "area_percent_of_strongest": 24, "kinetic_energy_and_motion": "S 89%"}, {"frequency_cm-1": 178, "symmetry": "A1", "area_percent_of_strongest": 32, "kinetic_energy_and_motion": "S 82%"}, {"frequency_cm-1": 184, "symmetry": "B1", "area_percent_of_strongest": 5, "kinetic_energy_and_motion": "S 97%"}, {"frequency_cm-1": 187, "symmetry": "A1", "area_percent_of_strongest": 16, "kinetic_energy_and_motion": "S 77%"}, {"frequency_cm-1": 189, "symmetry": "A2", "area_percent_of_strongest": 5, "kinetic_energy_and_motion": "S 89%"}, {"frequency_cm-1": 194, "symmetry": "A2", "area_percent_of_strongest": 22, "kinetic_energy_and_motion": "S 86%"}, {"frequency_cm-1": 198, "symmetry": "B2", "area_percent_of_strongest": 4, "kinetic_energy_and_motion": "S 90%"}, {"frequency_cm-1": 198, "symmetry": "B1", "area_percent_of_strongest": 3, "kinetic_energy_and_motion": "S 77%, Sr 21%"}, {"frequency_cm-1": 219, "symmetry": "A1", "area_percent_of_strongest": 3, "kinetic_energy_and_motion": "S 86%"}, {"frequency_cm-1": 221, "symmetry": "A2", "area_percent_of_strongest": "<1", "kinetic_energy_and_motion": "S 96%"}, {"frequency_cm-1": 223, "symmetry": "B2", "area_percent_of_strongest": 4, "kinetic_energy_and_motion": "S 89%"}, {"frequency_cm-1": 226, "symmetry": "B1", "area_percent_of_strongest": 17, "kinetic_energy_and_motion": "S 98%"}, {"frequency_cm-1": 251, "symmetry": "A1", "area_percent_of_strongest": 25, "kinetic_energy_and_motion": "S 92%"}, {"frequency_cm-1": 252, "symmetry": "B2", "area_percent_of_strongest": 17, "kinetic_energy_and_motion": "S 87%"}, {"frequency_cm-1": 255, "symmetry": "A1", "area_percent_of_strongest": 57, "kinetic_energy_and_motion": "S 98%"}, {"frequency_cm-1": 269, "symmetry": "B1", "area_percent_of_strongest": 12, "kinetic_energy_and_motion": "S 78%, Ga 22%; stretches Ga–S"}, {"frequency_cm-1": 270, "symmetry": "A2", "area_percent_of_strongest": 7, "kinetic_energy_and_motion": "S 79%, Ga 21%; stretches Ga–S"}, {"frequency_cm-1": 274, "symmetry": "B2", "area_percent_of_strongest": "<1", "kinetic_energy_and_motion": "S 91%"}, {"frequency_cm-1": 285, "symmetry": "B2", "area_percent_of_strongest": 30, "kinetic_energy_and_motion": "S 93%"}, {"frequency_cm-1": 285, "symmetry": "A1", "area_percent_of_strongest": 82, "kinetic_energy_and_motion": "S 92%"}, {"frequency_cm-1": 300, "symmetry": "A1", "area_percent_of_strongest": 100, "kinetic_energy_and_motion": "S 89%"}, {"frequency_cm-1": 304, "symmetry": "B2", "area_percent_of_strongest": 12, "kinetic_energy_and_motion": "S 94%"}, {"frequency_cm-1": 318, "symmetry": "B2", "area_percent_of_strongest": 18, "kinetic_energy_and_motion": "S 71%, Ga 26%; stretches Ga–S"}, {"frequency_cm-1": 321, "symmetry": "A1", "area_percent_of_strongest": 43, "kinetic_energy_and_motion": "S 69%, Ga 30%; stretches Ga–S"}, {"frequency_cm-1": 376, "symmetry": "A1", "area_percent_of_strongest": 37, "kinetic_energy_and_motion": "S 71%, Ga 29%; stretches Ga–S"}, {"frequency_cm-1": 392, "symmetry": "B2", "area_percent_of_strongest": 3, "kinetic_energy_and_motion": "S 69%, Ga 31%; stretches Ga–S"}], "optical_modes_by_where_symmetry_allows_them": {"Raman": "9A2", "Raman and infrared": "17A1 + 8B1 + 17B2"}, "mean_electronic_permittivity": 6.25}, "structure": {"cell": {"a": 3.958, "b": 17.678, "c": 12.447}, "sites": [["Sr", "4a", 0, 0.1125, 0], ["Sr", "4a", 0, 0.1258, 0.3531], ["Bi", "4a", 0, 0.2044, 0.6498], ["Ga", "4a", 0, 0.4492, 0.2617], ["S", "4a", 0, 0.0275, 0.6642], ["S", "4a", 0, 0.2875, 0.9975], ["S", "4a", 0, 0.3242, 0.3153], ["S", "4a", 0, 0.3506, 0.6747], ["S", "4a", 0, 0.4922, 0.9203]], "relaxed_in": "r²SCAN+rVV10", "starting_structure": "a calculated one from the Alexandria database"}, "ground_state": {"method": "r²SCAN+rVV10", "program": "dft", "energy_above_hull_meV_per_atom": 4, "magnetic_order": "none"}, "notes_on_the_results": {"notes": ["Its lines under 50 cm⁻¹ aren't counted among the strongest, in the shares or in the efficiencies. They lie close to the laser's own line, and their areas go nearly as the inverse square of an unsure frequency. As calculated, and in percent of the strongest line above 50 cm⁻¹, those areas are 37 at 32 and 20 at 46 cm⁻¹.", "The line at 285 cm⁻¹ is 82% as strong as the strongest, so a small error could make them change places.", "In the vibration at 300 cm⁻¹, with the largest move of an atom taken as 0.1 Å, the first-order changes of length include −0.01 to +0.07 Å for Ga–S (2.23 to 2.36 Å long, and changing most at 2.36), 0.00 to +0.05 Å for Bi–S (2.60 to 2.90 Å long, and changing most at 2.60) and −0.10 to +0.01 Å for Sr–S (2.99 to 3.59 Å long, and changing most at 3.21).", "For the three strongest lines above 50 cm⁻¹, the sites with at least 15% of the kinetic energy are: S1 (57%) in the A1 line at 300 cm⁻¹; S4 (46%), S2 (17%) and S1 (16%) in the A1 line at 285 cm⁻¹; S3 (65%) and S2 (23%) in the A2 line at 144 cm⁻¹. An element's sites are numbered in the structure's order.", "With a least direct gap of only 2.08 eV in r²SCAN+rVV10, the Raman strengths are rough, and in our test a gap of 1.2 eV gave ZnO the wrong strongest line. They grow fast as a gap narrows, so any error in the gap shows in them, and a laser of 2.33 eV that is near the real gap, or above it, gives other strengths, by resonance.", "The remaining notes are on the crystal's structure and ground state.", "Spin–orbit coupling narrows the gap in r²SCAN+rVV10 little, if at all. In our tests on such compounds of Pb, Bi or Po, that gap was typically 20 to 30% narrower than HSE06's, which may itself be too wide."]}, "run_times": {"this_property": ["r²SCAN+rVV10 finite-difference Γ-point phonons with their ground state (18 atoms, 40 k-points): 2.7 min on 16 vCPUs (AMD EPYC).", "r²SCAN DFPT permittivity and Born charges with their ground state (18 atoms, 40 k-points, further k-points of its own for the field's response): 69 s on 16 vCPUs (AMD EPYC).", "r²SCAN DFPT Raman tensors and χ⁽²⁾ with their ground state (18 atoms, 24 k-points, 162-point k-mesh for the density and further k-points of its own for the field's response): 5.0 min on 16 vCPUs (AMD EPYC).", "Together these used 2.3 vCPU-hours."]}}